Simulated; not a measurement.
{"formula": "AgScO2", "space_group": "R-3m", "property": "electronic permittivity and Born charges", "method": {"name": "HSE06 perturbation theory, with the ions held, on the structure from r²SCAN", "program": "dft", "known_error": "In our tests of HSE06 on 19 crystals without moments, the electronic permittivity was typically 2% from the measured one, and at worst 35% too low."}, "notes": ["The indices and the reflectance, at normal incidence, hold well below the gap and above the vibrations, and the polarisability is by Clausius and Mossotti's relation. A single permittivity is a mean over directions, and the single index and the reflectance follow from the mean electronic permittivity. The principal indices are listed lowest first, and the birefringence is their spread.", "Tensors have x along a and y in the plane of a and b, and a Born tensor is that of the atom at its site's listed position, with a row for each direction of the field.", "The structure's stability wasn't tested in HSE06.", "The remaining notes are on the crystal's structure and ground state.", "r²SCAN puts Cu's and Ag's filled d levels too high, so such a compound's gap is typically 0.8 to 1.5 eV too narrow, and can close."], "values": {"electronic_permittivity": 4.8, "refractive_index": 2.19, "principal_refractive_indices": [2.135, 2.218, 2.218], "birefringence": 0.083, "reflectance_below_the_gap": 0.139, "electronic_polarisability_Å3_per_formula_unit": 7.35, "electronic_permittivity_tensor": [[4.92, 0, 0], [0, 4.92, 0], [0, 0, 4.56]], "born_charges_e": [{"site": "Ag", "mean": 0.97, "tensor": [[0.56, 0, 0], [0, 0.56, 0], [0, 0, 1.81]]}, {"site": "Sc", "mean": 3.82, "tensor": [[4.18, 0, 0], [0, 4.18, 0], [0, 0, 3.12]]}, {"site": "O", "mean": -2.4, "tensor": [[-2.37, 0, 0], [0, -2.37, 0], [0, 0, -2.46]]}]}, "structure": {"cell": {"a": 3.204, "c": 18.604}, "sites": [["Ag", "3a", 0, 0, 0], ["Sc", "3b", 0, 0, 0.5], ["O", "6c", 0, 0, 0.1116]], "relaxed_in": "r²SCAN", "starting_structure": "a calculated one from the Materials Project"}, "ground_state": {"method": "r²SCAN", "program": "dft", "energy_above_hull_meV_per_atom": 0, "magnetic_order": "none"}, "run_times": {"this_property": ["HSE06 single point (4 atoms, 49 k-points): 7 s on 16 vCPUs (AMD EPYC).", "HSE06 DFPT permittivity and Born charges with their ground state (4 atoms, 49 k-points, 128-point k-mesh for the field's response in a reduced basis, 4×4×4 k-mesh for the exact exchange in that response): 7.3 min on 16 vCPUs (Intel Xeon).", "Together these used 2.0 vCPU-hours."]}}